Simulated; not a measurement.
{"formula": "AgMn2Cl8", "space_group": "P-1", "property": "relaxed structure and formation energy", "method": {"name": "r²SCAN+U+rVV10 (U = 1.7 eV on Mn)", "program": "dft", "known_error": "On oxides and halides with a U in our tests, it missed measured formation enthalpies by 0.03 eV per atom and volumes by 2% on average. Its competing phases and elements may have used any of our builds. Put on one zero, their energies agreed within 0.13 meV per atom in nine of ten, but about one magnetic run in fifty ended in another state."}, "notes": ["A learned potential took the relaxation's first steps, and DFT finished it. No distortion of lower symmetry was looked for, except any that an order of spins or orbitals brings, so the crystal may be unstable against one.", "The hull is built from a list of measured and predicted phases of these elements, in the same method. Most of those were relaxed by a learned potential and then loosely by DFT, which in a few left the potential's cell as it was.", "The energies of the metals with a U, and of O₂, F₂ and Cl₂, each have a shift that is fitted to measured formation enthalpies.", "A label such as Cl1 counts that element's sites, in the structure's order.", "The formation energy is relative to fcc Ag, Mn's fitted energy and Cl₂'s fitted energy.", "Our list of phases has no other structure of this formula, so none was compared.", "Its gap is called direct or indirect in the zone of the magnetic cell, which is twice as large as the crystal's primitive cell and folds its bands.", "r²SCAN+U+rVV10 can choose the wrong magnetic order, or give one to a crystal that really has none."], "caution": "Some of these results are doubtful; see the notes after them.", "values": {"formation_energy_eV_per_atom": -1.0, "energy_above_hull_meV_per_atom": 45, "band_gap_eV": 0.56, "gap_is_direct": false, "least_direct_gap_eV": 0.59, "density_g_per_cm3": 3.2, "volume_Å3_per_atom": 23.66, "magnetic_order": "antiferromagnetic", "kind_of_order_is_decided_in_this_method": true, "net_moment_μB_per_formula_unit": 0.0, "dimensions_of_bonding": 1, "is_polar": false, "nearest_neighbours_Å": {"Mn–Cl": 2.19, "Ag–Cl": 2.46}, "neighbours": {"Ag": "6 Cl (2 at 2.46, 2 at 2.48 and 2 at 2.98 Å) [AgCl₆ octahedron, uneven bonds, angles 82 to 98°]", "Mn": "6 Cl (5 at 2.19 to 2.56 and 1 at 3.02 Å) [MnCl₆ octahedron, uneven bonds, angles 81 to 101°]", "Cl1": "2 Mn at 2.35 and 3.02 Å and 1 Ag at 2.46 Å", "Cl2": "2 Mn at 2.27 and 2.56 Å (101° apart)", "Cl3": "1 Mn at 2.19 Å", "Cl4": "1 Mn at 2.37 Å and 2 Ag at 2.48 and 2.98 Å"}, "shortest_distances_of_other_pairs_Å": {"Ag–Mn": 3.59, "Ag–Ag": 3.73, "Mn–Mn": 3.73}, "lowest_mixture_of_other_formulas": [{"formula": "MnCl3", "space_group": "P-1", "share_of_atoms": 0.727, "formation_energy_eV_per_atom": -1.253, "structure_is_by_analogy": true}, {"formula": "Ag3Cl5", "space_group": "C2/m", "share_of_atoms": 0.242, "formation_energy_eV_per_atom": -0.551, "structure_is_by_analogy": true}, {"formula": "Cl2", "share_of_atoms": 0.03}], "energy_above_that_mixture_meV_per_atom": 45}, "structure": {"cell": {"a": 3.727, "b": 8.038, "c": 8.762, "alpha": 86.68, "beta": 83.4, "gamma": 88.83}, "sites": [["Ag", "1a", 0, 0, 0], ["Mn", "2i", 0.5368, 0.2686, 0.2732], ["Cl", "2i", 0.0347, 0.7032, 0.9454], ["Cl", "2i", -0.043, 0.7737, 0.5527], ["Cl", "2i", 0.4985, 0.5399, 0.2789], ["Cl", "2i", 0.5383, -0.0198, 0.2276]], "relaxed_in": "r²SCAN+U+rVV10 (U = 1.7 eV on Mn)", "before_relaxation": {"source": "a calculated one from the Alexandria database", "space_group": "P-1", "cell": {"a": 3.557, "b": 9.101, "c": 9.608, "alpha": 85.31, "beta": 81.09, "gamma": 89.9}, "sites": [["Ag", "1a", 0, 0, 0], ["Mn", "2i", 0.3945, 0.2623, 0.256], ["Cl", "2i", 0.0302, 0.6959, 0.9184], ["Cl", "2i", 0.1752, 0.7918, 0.5798], ["Cl", "2i", 0.3771, 0.4929, 0.2949], ["Cl", "2i", 0.4151, 0.0137, 0.2097]]}}, "notes_on_the_results": {"notes": ["The crystal's relaxation moved far from the starting structure.", "Through its 6 Cl, Ag shares edges with 2 Ag and 4 Mn. Through its 6 Cl, Mn shares edges with 2 Ag and 2 Mn.", "The strongest bonds, judged by their lengths, form chains, and the shortest contact between those is Cl–Cl at 3.36 Å.", "Occupations of the d shells' natural orbitals, out of 1 for each spin, with U = 1.7 eV on Mn: Mn, majority 1.00 × 3, 0.99, 0.61 and minority 0.26, 0.12, 0.09, 0.07, 0.05.", "The electrons with a U may settle in several states, and this is the lowest that a search found in this cell.", "The crystal has moments on Ag, which has no U, and in our tests on such compounds the gap in r²SCAN+U+rVV10 was typically a third of HSE06's."]}, "run_times": {"relaxation_and_ground_state": ["The learned potential PET-OMat, first guess at the structure, which DFT may not use (11 atoms): 6 s on 4 vCPUs (AMD EPYC).", "r²SCAN+U+rVV10 single point, 61 runs (spin-polarised): from 5 s (11 atoms, 72 k-points, light settings) to 47 s (44 atoms, 24 k-points, light settings) on 16 vCPUs, summing to 20 min.", "r²SCAN+U+rVV10 search for the lowest filling of the orbitals (11 atoms, 8 k-points, spin-polarised, light settings): 73 s on 4 vCPUs (Intel Xeon).", "r²SCAN+U+rVV10 search for the lowest filling of the orbitals (22 atoms, 8 k-points, spin-polarised, light settings): 9 s on 16 vCPUs (AMD EPYC).", "r²SCAN+U+rVV10 relaxation, 7 runs (spin-polarised): from 11 s (11 atoms, 160 k-points, 2 steps) to 75 s (11 atoms, 132 k-points, 14 steps) on 16 vCPUs, summing to 5.0 min.", "r²SCAN+U+rVV10 single point with band energies, 2 runs (22 atoms, 80 k-points, spin-polarised): 33 s (bands at 156 k-points) and 2.0 min (bands at 83 k-points) on 16 vCPUs.", "Together these used 7.4 vCPU-hours."]}}